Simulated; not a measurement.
{"material": "amorphous SiO₂/largely crystalline HfO₂ with an oxide layer of 50% Ge and 50% Lu, at 10.9×10¹⁴ cations/cm²", "family": "thinner and thicker dipole layers between amorphous silica and largely crystalline hafnia", "design": {"dopant": "Ge", "codopant": "Lu", "share": 50, "cations": 12}, "added_cations_1e14_per_cm2": {"Ge": 5.44, "Lu": 5.44}, "method": "Learned potentials made this structure. NEP89 quenched the two films, and PET-MAD relaxed them, and then, with every mass set to 25 u, melted the middle of the stack at 5000 K, held it at 3200 K for 4.5 ps, cooled it to 1400 K in 9 ps and then to 100 K, and relaxed it. r²SCAN at 500 eV (PAW, Γ point, dipole correction) then relaxed it for up to 12 steps, towards 0.12 eV/Å. Atoms tagged 0 stayed where the potentials put them, and those tagged 2 moved as one body. The undoped stacks' and crystalline oxides' values were calculated beforehand in the DFT code, with the same PAW files. A threshold shift is the vacuum step of a blank, which is the same stack with a layer of HfO₂, less this stack's. The blank's layer has as many cations as this one. What HSE06 adds to the blank is taken from a blank with eight. No cell was tested for whether bonds still join the silica to the hafnia.", "check_against_measurements": "At this dose the method failed its check. With La, Al and Y, mean shifts from the blank were 0.37 V off, where predicting no shift gives 0.29, though the three came out in the measured order. From the stack with no layer, which wasn't the check's zero, they were 0.20 V off. The measured values were interpolated or scaled from other doses, and the other elements and quantities are unchecked at this one. No measured shift was compared for Ge. No measured shift was compared for Lu.", "limits": "There is no silicon channel, gate metal or fixed charge, and the layer was put at the interface by hand. The potentials have no explicit long-range electrostatics. PET-MAD's energies favour large dipoles more than r²SCAN's do, so it probably exaggerates differences between layers. The slab's free faces can set its gap. The melt's height is fixed by an assumed volume for each oxide, which the added thickness mostly repeats.", "note": "This is one small glass. Its step scatters from glass to glass by 0.6 to 1.2 V, depending on the layer, so only the mean of many is a prediction. A state's shares are as the DFT code divides it among the atoms, and another division would give other shares.", "zero_of_the_shifts": "The blank only adds HfO₂ to HfO₂, which should shift nothing, yet its vacuum step lies 0.41 ± 0.05 V from that of the stack with no layer, for an unknown cause. So the zero of these shifts is unsure by about that much, and those from the blank were mostly more negative than the measured ones. This layer's mean shift is negative from the blank and positive from the stack with no layer, so the calculation doesn't show which way it moves a threshold.", "threshold_shift_of_all_cells_V": {"mean": -0.181, "standard_error": 0.082, "cells": 127, "mean_from_the_stack_with_no_layer": 0.219}, "r2SCAN": {"vacuum_step_hafnia_less_silica_eV": -1.277, "slab_gap_eV": 3.928, "highest_filled_state_shares": {"O": 0.9, "Si": 0.02, "Hf": 0.0, "Lu": 0.07, "Ge": 0.01}, "lowest_empty_state_shares": {"O": 0.6, "Si": 0.02, "Hf": 0.1, "Lu": 0.07, "Ge": 0.22}, "threshold_shift_V": -0.287, "largest_force_left_eV_per_angstrom": 0.082, "dopants": {"Ge": {"effective_coordination_number": 4.12, "oxygen_bond_angstrom": 1.777, "share_of_its_oxygens_on_Si": 0.15, "share_of_its_oxygens_on_Hf": 0.45}, "Lu": {"effective_coordination_number": 5.5, "oxygen_bond_angstrom": 2.221, "share_of_its_oxygens_on_Si": 0.23, "share_of_its_oxygens_on_Hf": 0.63}}, "Si_O_Si_bridges": 44, "oxygens_on_one_Si": 8, "O_O_bonds": 0}, "structure_from_the_learned_potentials": {"cell_angstrom": [10.5, 10.5, 31.0], "elements": "O O O O O O Si O O O O O Si Si O O Si O O Si O O Si Si O O O Si O Si Si O O O O O Si O O O Si O O Si Si Si O Si Si Si Si Si O O Si Si O O O O O Si O O Si O O O O O O O Hf O Hf Hf O Hf Hf Hf O Hf O O O O O O O Hf Hf O Hf Hf O O O O Hf O O O Hf O O O O Hf O O O O O Hf O O O Hf Hf Hf O Hf O O O Hf Hf O O O O O O O O O O Hf Hf O O O Hf O O Lu O O O O O Lu Lu O O O O Ge O Lu O O O O O O O O Ge Ge Lu Lu O O Ge Ge Ge", "tags": "110111010000111101000011111101010110011010100010111110011111100110000001211121212222122121212111212211212112111221112111122221221122122221211122111111111111111111111111111111111", "positions_angstrom": [[8.899, 3.968, 10.644], [3.444, 9.825, 19.714], [5.738, 10.232, 6.57], [5.087, 6.754, 11.699], [1.991, 4.292, 13.95], [4.601, 2.212, 10.205], [6.43, 6.566, 7.798], [10.06, 5.958, 11.668], [1.25, 0.537, 7.683], [0.655, 1.933, 5.562], [3.642, 8.702, 7.008], [6.142, 5.999, 9.32], [4.67, 3.605, 10.963], [4.805, 6.31, 10.178], [10.032, 1.397, 9.383], [8.31, 5.727, 15.487], [0.728, 7.141, 8.199], [2.162, 1.597, 9.83], [9.621, 7.134, 5.652], [8.644, 1.46, 8.537], [10.139, 5.967, 7.956], [3.02, 0.403, 5.89], [2.23, 4.545, 12.38], [10.242, 8.344, 13.671], [6.817, 9.81, 15.214], [8.588, 8.586, 13.582], [0.4, 8.307, 12.156], [4.723, 7.292, 13.196], [0.461, 9.756, 5.457], [4.604, 10.111, 12.456], [0.999, 1.764, 8.72], [4.067, 4.858, 10.133], [2.16, 6.698, 7.547], [0.97, 7.289, 9.799], [6.253, 3.799, 11.265], [4.944, 6.432, 7.084], [1.363, 0.512, 6.066], [7.523, 2.302, 9.379], [0.312, 6.991, 14.364], [7.773, 0.113, 8.311], [3.673, 0.939, 9.885], [8.379, 9.39, 6.14], [1.487, 1.555, 14.684], [7.14, 9.61, 7.198], [4.124, 10.233, 6.947], [3.674, 7.267, 7.719], [4.211, 0.963, 13.165], [10.28, 2.947, 6.547], [0.803, 6.959, 11.371], [7.025, 8.964, 13.823], [8.619, 2.416, 13.434], [7.609, 3.002, 10.816], [9.587, 3.698, 13.135], [0.056, 8.493, 7.604], [9.87, 8.713, 6.151], [0.221, 0.648, 14.912], [0.416, 9.642, 14.356], [2.144, 6.146, 11.951], [1.064, 3.847, 11.458], [6.144, 7.559, 14.043], [7.94, 1.963, 12.034], [9.252, 5.818, 6.6], [8.962, 2.128, 7.085], [6.241, 9.75, 12.612], [10.026, 4.354, 11.72], [9.746, 4.379, 5.956], [3.961, 7.389, 9.314], [6.796, 8.162, 7.861], [7.65, 5.815, 7.006], [4.055, 0.388, 8.441], [0.745, 3.134, 7.863], [4.043, 10.25, 10.915], [5.167, 6.739, 24.013], [6.906, 4.682, 19.804], [3.451, 8.372, 17.953], [10.465, 3.265, 17.983], [5.166, 2.855, 25.486], [6.92, 8.579, 21.494], [3.416, 4.151, 25.116], [5.26, 5.892, 19.987], [1.667, 2.856, 25.488], [6.918, 9.402, 25.114], [10.417, 0.372, 23.728], [6.916, 2.901, 23.532], [4.443, 1.31, 15.852], [5.169, 8.107, 25.484], [5.166, 0.047, 25.538], [3.362, 7.243, 19.692], [3.414, 2.9, 23.531], [10.387, 3.17, 21.39], [3.417, 9.402, 25.114], [5.101, 9.64, 21.726], [6.914, 4.151, 25.116], [1.72, 0.534, 20.332], [6.642, 9.806, 19.728], [5.381, 6.791, 18.029], [3.417, 0.373, 23.724], [1.686, 4.284, 21.434], [8.664, 6.737, 24.014], [10.42, 8.152, 23.527], [6.929, 1.024, 17.243], [1.77, 9.59, 21.762], [10.417, 9.399, 25.115], [1.577, 1.778, 21.931], [3.418, 5.624, 23.727], [10.367, 7.141, 19.96], [5.196, 1.82, 21.913], [1.666, 6.737, 24.012], [8.692, 1.872, 21.774], [3.54, 4.633, 19.335], [8.714, 4.388, 21.57], [8.667, 8.106, 25.485], [8.666, 0.048, 25.543], [6.956, 3.27, 21.416], [10.313, 4.553, 19.563], [3.365, 1.823, 20.08], [10.417, 2.899, 23.534], [5.09, 0.598, 20.282], [10.4, 8.511, 21.426], [3.418, 3.245, 21.472], [4.987, 2.557, 18.306], [5.168, 1.488, 24.013], [3.418, 8.15, 23.529], [1.666, 5.297, 25.539], [5.166, 5.297, 25.54], [8.674, 5.912, 20.129], [1.666, 1.487, 24.015], [8.668, 2.857, 25.488], [1.937, 2.9, 17.792], [5.098, 7.03, 21.746], [8.663, 5.297, 25.542], [6.915, 5.623, 23.726], [1.751, 7.044, 21.842], [6.92, 8.152, 23.528], [1.666, 8.106, 25.483], [6.919, 0.375, 23.726], [1.667, 0.047, 25.541], [3.402, 8.409, 21.449], [10.416, 4.151, 25.118], [0.468, 5.493, 16.968], [9.639, 8.122, 16.327], [8.646, 7.064, 21.882], [8.668, 1.489, 24.017], [10.414, 5.624, 23.728], [8.624, 9.597, 21.525], [1.603, 5.875, 20.018], [5.123, 9.396, 17.287], [8.567, 2.6, 18.53], [3.24, 7.067, 16.521], [10.437, 0.46, 16.543], [6.712, 1.904, 19.895], [5.074, 5.929, 16.083], [1.875, 5.96, 15.247], [9.598, 3.322, 16.195], [3.948, 8.715, 13.055], [5.095, 4.355, 21.482], [6.741, 3.988, 16.883], [6.806, 2.592, 18.082], [8.444, 6.472, 18.084], [8.701, 0.592, 19.838], [1.528, 8.986, 17.765], [8.863, 9.563, 18.272], [6.976, 7.244, 19.986], [4.016, 6.219, 14.166], [3.662, 3.683, 12.271], [7.447, 3.049, 14.398], [9.381, 1.208, 14.148], [3.761, 4.289, 16.323], [5.706, 0.259, 16.241], [10.35, 9.387, 17.352], [3.319, 2.344, 14.41], [7.077, 8.361, 18.121], [0.217, 1.964, 19.73], [0.106, 9.946, 19.971], [8.087, 3.99, 15.724], [9.489, 6.41, 16.66], [3.565, 3.5, 17.901]]}, "structure_after_r2SCAN": {"cell_angstrom": [10.5, 10.5, 31.0], "elements": "O O O O O O Si O O O O O Si Si O O Si O O Si O O Si Si O O O Si O Si Si O O O O O Si O O O Si O O Si Si Si O Si Si Si Si Si O O Si Si O O O O O Si O O Si O O O O O O O Hf O Hf Hf O Hf Hf Hf O Hf O O O O O O O Hf Hf O Hf Hf O O O O Hf O O O Hf O O O O Hf O O O O O Hf O O O Hf Hf Hf O Hf O O O Hf Hf O O O O O O O O O O Hf Hf O O O Hf O O Lu O O O O O Lu Lu O O O O Ge O Lu O O O O O O O O Ge Ge Lu Lu O O Ge Ge Ge", "tags": "110111010000111101000011111101010110011010100010111110011111100110000001211121212222122121212111212211212112111221112111122221221122122221211122111111111111111111111111111111111", "positions_angstrom": [[8.859, 4.064, 10.625], [3.25, 10.513, 19.655], [5.738, 10.232, 6.57], [5.091, 6.814, 11.7], [1.938, 4.535, 13.933], [4.555, 2.255, 10.216], [6.43, 6.566, 7.798], [10.001, 6.094, 11.647], [1.25, 0.537, 7.683], [0.655, 1.933, 5.562], [3.642, 8.702, 7.008], [6.142, 5.999, 9.32], [4.621, 3.662, 10.944], [4.814, 6.337, 10.181], [10.032, 1.396, 9.378], [8.193, 6.176, 15.429], [0.728, 7.141, 8.199], [2.149, 1.606, 9.833], [9.621, 7.134, 5.652], [8.644, 1.46, 8.537], [10.139, 5.967, 7.956], [3.02, 0.403, 5.89], [2.178, 4.738, 12.36], [10.153, 8.566, 13.696], [6.71, 10.01, 15.3], [8.493, 8.798, 13.612], [0.307, 8.443, 12.178], [4.688, 7.402, 13.174], [0.461, 9.756, 5.457], [4.513, 10.196, 12.43], [0.999, 1.764, 8.72], [4.03, 4.913, 10.107], [2.16, 6.698, 7.547], [0.929, 7.383, 9.792], [6.205, 3.867, 11.216], [4.944, 6.432, 7.084], [1.363, 0.512, 6.066], [7.54, 2.313, 9.398], [0.188, 7.246, 14.479], [7.773, 0.113, 8.311], [3.659, 0.964, 9.868], [8.379, 9.39, 6.14], [1.35, 1.795, 14.594], [7.14, 9.61, 7.198], [4.124, 10.233, 6.947], [3.674, 7.267, 7.719], [4.007, 1.036, 13.077], [10.28, 2.947, 6.547], [0.732, 7.115, 11.372], [6.942, 9.175, 13.883], [8.536, 2.662, 13.473], [7.582, 3.078, 10.806], [9.576, 3.86, 13.116], [0.056, 8.493, 7.604], [9.87, 8.713, 6.151], [0.102, 0.892, 14.916], [0.301, 9.913, 14.295], [2.096, 6.329, 11.937], [1.036, 4.016, 11.427], [6.063, 7.756, 14.081], [7.887, 2.118, 12.088], [9.252, 5.818, 6.6], [8.962, 2.128, 7.085], [6.151, 9.942, 12.673], [9.986, 4.491, 11.687], [9.746, 4.379, 5.956], [3.961, 7.389, 9.314], [6.796, 8.162, 7.861], [7.65, 5.815, 7.006], [4.055, 0.388, 8.441], [0.745, 3.134, 7.863], [4.034, 10.261, 10.869], [4.986, 7.552, 23.96], [6.719, 5.356, 19.772], [3.342, 8.848, 17.849], [10.311, 3.933, 17.958], [4.986, 3.668, 25.434], [6.752, 9.315, 21.418], [3.236, 4.964, 25.064], [5.09, 6.588, 20.006], [1.486, 3.669, 25.436], [6.737, 10.215, 25.061], [10.236, 1.185, 23.675], [6.736, 3.714, 23.479], [4.506, 1.824, 15.645], [4.988, 8.92, 25.431], [4.986, 0.861, 25.486], [3.246, 7.862, 19.681], [3.234, 3.714, 23.479], [10.202, 3.904, 21.344], [3.236, 10.215, 25.061], [4.923, 10.39, 21.668], [6.734, 4.964, 25.064], [1.554, 1.264, 20.286], [6.458, 10.486, 19.652], [5.195, 7.391, 17.993], [3.236, 1.186, 23.672], [1.505, 5.043, 21.407], [8.484, 7.551, 23.962], [10.24, 8.965, 23.475], [6.865, 1.548, 17.147], [1.593, 10.359, 21.728], [10.236, 10.212, 25.062], [1.413, 2.545, 21.878], [3.237, 6.437, 23.674], [10.161, 7.835, 19.907], [5.024, 2.568, 21.833], [1.486, 7.55, 23.959], [8.503, 2.614, 21.721], [3.392, 5.205, 19.362], [8.524, 5.126, 21.55], [8.486, 8.92, 25.432], [8.486, 0.861, 25.49], [6.782, 3.972, 21.354], [10.126, 5.224, 19.565], [3.184, 2.552, 20.025], [10.237, 3.712, 23.482], [4.906, 1.306, 20.193], [10.232, 9.234, 21.356], [3.234, 3.994, 21.411], [4.802, 2.98, 18.184], [4.987, 2.301, 23.961], [3.237, 8.964, 23.477], [1.486, 6.11, 25.487], [4.986, 6.11, 25.488], [8.488, 6.596, 20.088], [1.486, 2.301, 23.963], [8.487, 3.67, 25.436], [1.754, 3.415, 17.798], [4.939, 7.8, 21.722], [8.482, 6.11, 25.49], [6.735, 6.437, 23.674], [1.55, 7.825, 21.773], [6.74, 8.965, 23.476], [1.486, 8.919, 25.43], [6.738, 1.189, 23.673], [1.487, 0.86, 25.489], [3.23, 9.164, 21.38], [10.235, 4.964, 25.065], [0.315, 5.949, 17.042], [9.51, 8.606, 16.328], [8.465, 7.826, 21.831], [8.488, 2.302, 23.964], [10.234, 6.437, 23.676], [8.472, 10.338, 21.439], [1.412, 6.6, 19.974], [4.944, 9.998, 17.272], [8.406, 3.228, 18.434], [3.164, 7.62, 16.356], [10.435, 0.778, 16.55], [6.549, 2.585, 19.818], [5.039, 6.363, 16.099], [1.864, 6.216, 15.288], [9.503, 3.802, 16.13], [3.876, 8.792, 13.006], [4.921, 5.109, 21.489], [6.57, 4.483, 16.758], [6.645, 3.118, 17.989], [8.268, 7.002, 18.009], [8.554, 1.254, 19.741], [1.371, 9.249, 17.828], [8.704, 10.074, 18.283], [6.799, 7.919, 19.938], [3.978, 6.351, 14.152], [3.596, 3.819, 12.244], [7.373, 3.435, 14.344], [9.203, 1.459, 14.277], [3.567, 4.906, 16.478], [5.662, 0.719, 16.167], [10.23, 9.786, 17.454], [3.179, 2.538, 14.222], [6.908, 8.977, 18.041], [0.014, 2.648, 19.719], [-0.001, 10.609, 19.836], [7.984, 4.436, 15.642], [9.359, 6.894, 16.597], [3.38, 4.015, 17.982]]}, "run_times": ["melt and quench of 2 cells with the learned potential PET-MAD, 64 runs (177 atoms): 4,263 to 6,006 s each on 4 vCPUs (AMD EPYC).", "r²SCAN relaxation, 127 runs (177 atoms): 154 to 1,325 s each on 16 vCPUs (AMD EPYC, Intel Xeon).", "HSE06 single point, 4 runs (177 atoms): 616 to 988 s each on 16 vCPUs (AMD EPYC, Intel Xeon).", "r²SCAN relaxation (177 atoms): 655 s on 16 vCPUs (Intel Xeon)."]}